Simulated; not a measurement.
{"formula": "Lu2Mo3Si4", "space_group": "Pnma", "property": "orbital make-up of the electronic states", "method": {"name": "r²SCAN, with Löwdin's projections of the states", "program": "our DFT code", "known_error": "In our tests on 61 crystals, our DFT code and VASP agreed within 0.05 eV on a centre and 1 point on a share nine times in ten, but another choice of orbitals often changes a share by 10 to 60% of itself, and typically moves a centre by 0.1 eV, or by 0.3 for an early metal's d and 0.7 for a metal's p."}, "notes": ["Our DFT code projects the states on free atoms' orbitals, made orthogonal by Löwdin's method, and our own script averages over energy, so counts and shares are approximate.", "A shell's centre is the mean energy of the middle 80% of its filled states, over all its element's atoms, and its marks are the means around their 10% and 90% points. Its count includes its share of the bonds, so a formally empty shell has one too.", "Energies are from the Fermi level, and states are counted down to −12 eV, or −17 for Lu 5d, Mo 4d and Si 3p. A shell may have gaps between its marks, so its centre is a mean and needn't be a level. Weight in a distant band can pull a mark far out, and the centre too.", "Densities of states are of both spins, and are converged to about 5%, except beside narrow peaks and in dips. Those at the Fermi level are averaged over about 0.1 eV, so beside a steep edge they take in its tail.", "The rest of the states lies in shells that aren't named, such as most elements' outer s, or in no orbital, as between the atoms. Most metals' empty p shells aren't projected on, so their neighbours' counts and shares take in part of that weight.", "The d shell of Lu is wide enough to take in part of the neighbours' states, so its weight in the filled states and at the Fermi level can be too high.", "r²SCAN puts Lu's filled 4f levels too high, so their centre is too shallow.", "These states are calculated without spin–orbit coupling, which would split Lu 4f."], "caution": "The crystal's structure or ground state is in some doubt; see the notes after the results.", "values": {"filled_shells": {"Lu 5d": {"electrons_per_atom": 2.4, "centre_eV": -3.2, "lower_mark_eV": -8.3, "upper_mark_eV": -0.9}, "Lu 4f": {"electrons_per_atom": 14.0, "centre_eV": -4.58, "lower_mark_eV": -4.7, "upper_mark_eV": -4.5}, "Mo 4d": {"electrons_per_atom": 5.5, "centre_eV": -2.65, "lower_mark_eV": -5.9, "upper_mark_eV": -0.7}, "Si 3p": {"electrons_per_atom": 2.8, "centre_eV": -3.72, "lower_mark_eV": -6.6, "upper_mark_eV": -1.8}}, "states_at_the_fermi_level_per_eV_per_atom": 0.24, "mean_states_per_eV_per_atom_in_ranges_from_the_fermi_level": {"−1.5 to 0 eV": 0.45, "−0.3 to 0 eV": 0.46, "0 to 0.3 eV": 0.22, "0 to 1.5 eV": 0.49}, "shares_at_the_fermi_level_percent": {"Mo 4d": 67, "Lu 5d": 16, "Si 3p": 9, "the rest": 6}, "states_at_the_fermi_level_per_eV_per_atom_of_its_element": {"Lu 5d": 0.18, "Lu 4f": 0.002, "Mo 4d": 0.49, "Si 3p": 0.052}}, "structure": {"cell": {"a": 6.64, "b": 12.771, "c": 6.863}, "sites": [["Lu", "8d", 0.0023, 0.0938, 0.1686], ["Mo", "4c", 0.1656, 0.25, 0.4963], ["Mo", "8d", 0.1699, 0.6239, 0.3328], ["Si", "4c", 0.0345, 0.25, 0.8688], ["Si", "4c", 0.3006, 0.25, 0.132], ["Si", "8d", 0.1609, 0.046, 0.5397]], "relaxed_in": "r²SCAN", "starting_structure": "a calculated one from the Materials Project"}, "ground_state": {"method": "r²SCAN", "program": "our DFT code", "energy_above_hull_meV_per_atom": 0, "magnetic_order": "none"}, "notes_on_the_results": {"notes": ["Within 1.5 eV of the Fermi level the density of states, per eV and atom and averaged over about 0.1 eV, is highest (0.84) at the lower end of that range. Within 1.5 eV of the Fermi level it is lowest (0.20) at +0.10 eV.", "The remaining notes are on the crystal's structure and ground state.", "Learned potentials relaxed some other structures of this formula and put them higher, and DFT didn't calculate them, so one may still be lower."]}, "run_times": {"this_property": ["Our DFT code, r²SCAN single point with density of states (36 atoms, 90 k-points, 600-point k-mesh for the density of states): 3.9 min on 16 vCPUs (AMD EPYC)."]}}